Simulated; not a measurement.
{"property": "capture of carriers at a defect's level", "host": "Hf₀.₅Zr₀.₅O₂ in hafnia's polar orthorhombic form, with Hf and Zr in alternate (001) planes", "formula": "HfZrO4", "space_group": "Pc", "defect": "Mn on a site of Hf", "symbol": "Mn_Hf", "level": "(+1/0)", "series": ["Capture at the levels of Mn_Hf in Hf₀.₅Zr₀.₅O₂ in hafnia's polar orthorhombic form, with Hf and Zr in alternate (001) planes", "Capture at the (+1/0) level of Mn_Hf in Hf₀.₅Zr₀.₅O₂ in hafnia's polar orthorhombic form, with Hf and Zr in alternate (001) planes, alone and with a neighbouring defect", "Capture at the (+1/0) level of defects on a site of Hf in Hf₀.₅Zr₀.₅O₂ in hafnia's polar orthorhombic form, with Hf and Zr in alternate (001) planes", "Capture at the (+1/0) level of Mn on a cation's site, in several hosts"], "method": "Every value is calculated by DFT, and not measured, in our plane-wave PAW DFT code. Each is under its method's name: the screened hybrid HSE06; DD-r²SCAN, which is r²SCAN with a share of 1/ε∞ = 0.205 of unscreened exact exchange; the middle-range hybrid HISS; or plain r²SCAN, whose gap is too narrow. The cell has 144 sites, on r²SCAN's lattice, with one mean-value k-point and smooth cutoffs centred on 510 eV (HSE06 and HISS) and 540 eV (DD-r²SCAN and r²SCAN). Each charge's start came from a search of many sites, shapes and spins in r²SCAN and HSE06. HSE06 relaxed those starts. To find two states that a downhill path joins, one charge's structure is then given the other charge and relaxed. Each method relaxed both states at those spins, and followed each along the line through the minima, with closed shells kept unpolarised. Lower electronic states were searched for at both minima's structures, and not at the other points. The points take a looser SCF tolerance than the default, which moved a test's energy by under 0.2 meV. Where the carrier leaves its orbital on the defect, the difference of the two curves is extended as a straight line. Levels have Kumagai and Oba's correction (Phys. Rev. B 89, 195205), and count from that method's own band edges. The ions beyond the cell are added, as a second vibration that a point charge displaces, to the relaxation energies, Huang–Rhys factors, light, barriers and cross-sections. Cross-sections follow Alkauskas, Yan and Van de Walle (Phys. Rev. B 90, 075202), on each method's anharmonic curves. All take HSE06's electron–phonon coupling with the bands within 26 meV of the edge, uncorrected for the cell's charge, and a point charge's Sommerfeld factor at HSE06's harmonic mean mass. That analysis is by our own code. There is no spin–orbit coupling, dispersion term, vibrational entropy or narrowing of the gap by vibrations.", "lab_check": {"result": "This kind missed most of the marks that were set before it was compared with measurements. Only its levels passed. The figures are HSE06's, mostly for Si, Ge and GaN, and no gate oxide or silicon nitride was checked.", "levels": "Passed in HSE06 and DD-r²SCAN, and missed in the other two. 55 of 57 were found, and missed by 0.13 eV on average (10% of the gap), and by up to 0.67. DD-r²SCAN's missed by 0.13, HISS's by 0.18 and r²SCAN's by 0.28. Differences within a host missed by 0.14 eV, which is 90% of their mean size, though those over 0.2 eV had the right sign in 93% of pairs. The only three in oxides (Ga₂O₃ and ZnO) were all about 0.4 eV too shallow (34 to 71% of their depth). HSE06's gaps of GaN and AlN are 8% too narrow, and the other hybrids' 5 to 16% too wide. Oxides' gaps may be further off.", "relaxation_energies": "Missed. 20 were too large by 0.17 eV on average (53% of the measured mean), as an offset and not a factor, and the other hybrids' were larger still. In GaN about 0.07 eV of that comes from how the measured ones are defined. Changes within a host were good to 28%, and those over 0.1 eV had the right sign in 96% of pairs. Ten phonon energies were 37% too low, largely as they leave out the ions beyond the cell.", "light": "Missed. All 16 energies were too low, by 0.45 eV on average (17%; DD-r²SCAN's missed by 12% and HISS's by 11%) and by up to 1.3 in ZnO, though changes over 0.2 eV within a host all had the right sign. Ten widths in GaN were within 11% on average, but their order was unreliable.", "cross_sections": "Missed badly. 30 of 44 got a value. The 16 that release under three times their relaxation energy were off by a median factor of 10, and by up to 10⁵. The other 14 were off by a median factor of about 6,000, and by up to 10¹⁰ or more, nearly all too low, as were all 7 at attractive centres.", "barriers": "Missed. The cross-sections' own had a value for only 11, which missed by 0.02 eV on average, or as much as their size. Of the 16 classical barriers on the curves, 8 were under 0.1 eV, and the rest were 0.12 to 2.3 eV. So a high barrier or a small cross-section here doesn't show that the real capture is slow."}, "known_error": "A random sample, of 69 levels of 25 defects, was repeated in HSE06 in a cell about twice as large, at one k-point. In gaps over 2 eV the levels moved by 0.3% of the gap on average, the relaxation energies by 1.5% of their mean and the barriers by 5% of theirs. In narrower gaps those were 1.3%, 7% and 27%, the last mostly in a few cases. Cross-sections typically moved under twofold, but at worst by over 10⁵ (in Ge). By the later, fuller set of those repeats, about one in nine distances between the minima, and one in seven Huang–Rhys factors, moved by 10% or more. Searching 26 crossings in all coordinates changed their barriers by about 20% of their mean, and lowered 5 by over 0.1 eV. In a small cell, VASP's HSE06 repeated 172 sums of the two relaxation energies to 0.3% of their mean in the wider gaps, and to 0.5% in the narrower. In one more it ended in another electronic state, and was 55% higher. A barrier that rests on an extended curve is rough. Searching 47 defects again, with three times the random moves, found a state that was over 0.1 eV lower at 5 of their 154 stable charges (3%), all in oxides.", "definitions": "Q is the mass-weighted distance along the straight line from the higher charge's minimum (x = 0) to the lower's (x = 1). A charge's relaxation energy is its energy at the other's structure above its own minimum. Its phonon energy is from the cell's curvature along Q about that minimum, and its Huang–Rhys factor counts the phonons in its relaxation. A barrier on the curves is the least classical energy at which the two states meet, with the carrier at its band's edge. Tunnelling or a crossing off the line can make a real activation energy far lower, and a repulsive centre's field adds to it. Marcus's is (released − λ)²/4λ, for the mean relaxation energy λ, where the two are within twofold. A capture is inverted if it releases more than the final charge's relaxation energy. Light's energies are vertical ones, between the level and that band's edge. They're given where they lie in the gap and both charges keep the carrier on the defect, and don't show that it glows. A width is at half height, for a Gaussian. It takes one vibration along the line for all those in the cell, and so is narrower than they would give wherever soft and stiff ones both take part. A cross-section is for direct capture by many phonons alone, into one final structure, and is the coefficient over √(3kT/m), with the density-of-states mass. It leaves out capture through excited or hydrogen-like states, other vibrations, Auger capture and light, so a real one can be far larger. The carrier is taken to be in its band, though many oxides trap holes by themselves. A host's atom between the sites, with an empty site beside it, has sometimes just swung aside by about 1 Å, with its bonds whole. A small v is a vacancy.", "notes_with_values_in_HSE06_unless_they_name_another_method": ["In this host HSE06 traps a hole with no defect, about 0.35 eV from its band's edge. So a defect binds one only by as much as its level is deeper than that.", "Some of these results are doubtful; see the notes after them."], "band_gap_eV": {"HSE06": 5.62, "DD-r²SCAN": 6.33, "HISS": 6.49, "r²SCAN": 4.47}, "level_above_valence_band_eV": {"HSE06": 0.86, "DD-r²SCAN": 1.28, "HISS": 1.43, "r²SCAN": 0.17}, "distance_between_the_minima_u½Å": {"HSE06": 3.21, "DD-r²SCAN": 3.26, "HISS": 3.35, "r²SCAN": 2.7}, "longest_move_of_an_atom_Å": {"HSE06": 0.18, "DD-r²SCAN": 0.18, "HISS": 0.19, "r²SCAN": 0.15}, "part_of_each_relaxation_energy_from_ions_beyond_the_cell_eV": 0.29, "states": [{"charge": 1, "net_spin_μB": 2, "structure_in_HSE06": "One Mn lies 0.40 Å from a 7-fold site of Hf, with 6 O at 1.86 to 1.99 Å.", "relaxation_is_a_rough_one_from_an_extended_curve_in": "r²SCAN", "relaxation_energy_eV": {"HSE06": 1.08, "DD-r²SCAN": 1.17, "HISS": 1.3, "r²SCAN": 0.77}, "phonon_energy_meV": {"HSE06": 26, "DD-r²SCAN": 27, "HISS": 27, "r²SCAN": 25}, "Huang_Rhys_factor": {"HSE06": 34.0, "DD-r²SCAN": 37.0, "HISS": 41.0, "r²SCAN": 23.0}}, {"charge": 0, "net_spin_μB": 3, "structure_in_HSE06": "One Mn lies 0.33 Å from a 7-fold site of Hf, with 6 O at 1.85 to 2.06 Å.", "relaxation_energy_eV": {"HSE06": 1.17, "DD-r²SCAN": 1.22, "HISS": 1.29, "r²SCAN": 0.95}, "phonon_energy_meV": {"HSE06": 28, "DD-r²SCAN": 28, "HISS": 29, "r²SCAN": 29}, "Huang_Rhys_factor": {"HSE06": 35.0, "DD-r²SCAN": 36.0, "HISS": 39.0, "r²SCAN": 26.0}}], "electron_capture": {"reaction": "Mn_Hf(+1) + e⁻ → Mn_Hf(0)", "centre": "attractive", "energy_released_eV": {"HSE06": 4.76, "DD-r²SCAN": 5.05, "HISS": 5.07, "r²SCAN": 4.3}, "barrier_rests_on_an_extended_curve_in": "DD-r²SCAN and HISS", "barrier_on_the_curves_eV": {"HSE06": "over 2.5", "DD-r²SCAN": "over 2.5", "HISS": "over 2.5", "r²SCAN": "over 2.5"}, "Marcus's_barrier_eV": {"HSE06": "over 2.5", "DD-r²SCAN": "over 2.5", "HISS": "over 2.5", "r²SCAN": "over 2.5"}, "emitted_light_eV": {"HSE06": 3.59, "DD-r²SCAN": 3.83, "HISS": 3.78, "r²SCAN": 3.35}, "its_width_at_0_K_eV": {"HSE06": 0.51, "DD-r²SCAN": 0.51, "HISS": 0.52, "r²SCAN": 0.49}, "absorbed_light_that_frees_the_carrier_eV": {"DD-r²SCAN": 6.22, "HISS": 6.36}, "doubts_on_the_cross_section": "In HSE06 the capture releases over three times its relaxation energy, where one vibration gives far too little, and other routes usually take over. An attractive centre often captures much faster through its hydrogen-like states.", "direct_multiphonon_cross_section_at_300_K_cm²": {"HSE06": "under 1e-24", "DD-r²SCAN": "under 1e-24", "HISS": "under 1e-24", "r²SCAN": "under 1e-24"}, "in_HSE06": {"coupling_eV_per_u½Å": 0.0083, "coupling_taken_at": "Mn_Hf(0)", "Sommerfeld_factor_at_300_K": 9.2}}, "hole_capture": {"reaction": "Mn_Hf(0) + h⁺ → Mn_Hf(+1)", "centre": "neutral", "energy_released_eV": {"HSE06": 0.86, "DD-r²SCAN": 1.28, "HISS": 1.43, "r²SCAN": 0.17}, "barrier_rests_on_an_extended_curve_in": "DD-r²SCAN, HISS and r²SCAN", "barrier_on_the_curves_eV": {"HSE06": 0.01, "DD-r²SCAN": 0.0, "HISS": 0.0}, "Marcus's_barrier_eV": {"HSE06": 0.02, "DD-r²SCAN": 0.0, "HISS": 0.0, "r²SCAN": 0.14}, "emitted_light_eV": {"DD-r²SCAN": 0.11, "HISS": 0.13}, "absorbed_light_that_frees_the_carrier_eV": {"HSE06": 2.03, "DD-r²SCAN": 2.5, "HISS": 2.72, "r²SCAN": 1.11}, "direct_multiphonon_cross_section_at_300_K_cm²": {"HSE06": 7.5e-15, "DD-r²SCAN": 1.2e-14, "HISS": 1.1e-14, "r²SCAN": 6.2e-17}, "its_range_among_the_hybrids_in_decades": 0.2, "in_HSE06": {"coupling_eV_per_u½Å": 0.019, "coupling_taken_at": "Mn_Hf(+1)", "Sommerfeld_factor_at_300_K": 1.0, "coefficient_at_300_K_cm³_per_s": 5.5e-08, "cross_section_cm²": {"150 K": 1.1e-14, "450 K": 5.7e-15}, "its_activation_energy_near_300_K_eV": -0.02}}, "agreement_between_methods": {"the_level_lies": {"in the gap's lower half": "HSE06, DD-r²SCAN, HISS and r²SCAN"}, "the_lower_barrier_on_the_curves_is": {"the hole's": "HSE06, DD-r²SCAN, HISS and r²SCAN"}, "the_electron's_capture_is": {"inverted": "HSE06, DD-r²SCAN, HISS and r²SCAN"}, "the_hole's_capture_is": {"not inverted": "HSE06 and r²SCAN", "inverted": "DD-r²SCAN and HISS"}, "range_of_λ_among_the_hybrids_as_percent_of_its_mean": 14}, "atoms_in_HSE06": {"orbital_that_takes_the_carrier": "By Löwdin's projections at x = 0.5 and one k-point, which can make like atoms differ, it has 76% on O4 (mostly p) and 5% on O7 (mostly p), and 2% on the half of the atoms that is furthest from the defect.", "bonds_and_near_distances_that_change_most_Å_from_+1_to_0": ["O4–Hf1 2.475 → 2.237", "Zr1–O4 2.464 → 2.245", "Zr1–O8 2.193 → 2.303", "O2–Mn1 1.882 → 1.989", "O9–Hf1 2.245 → 2.336", "O5–Mn1 1.956 → 2.041"], "columns": "atom | place at x = 0, in Å from the defect's middle | move to x = 1, in Å | moments at x = 0 and 1, in μB | Bader charges likewise", "nearest_atoms": ["Mn1 | 0.00 0.00 0.00 | -0.06 -0.15 -0.06 | 2.90 2.95 | 2.07 2.06", "O1 | 0.22 -1.03 1.54 | 0.00 -0.04 -0.02 | 0.01 0.01 | -1.24 -1.23", "O2 | 1.02 1.22 1.01 | -0.04 -0.03 -0.03 | -0.01 -0.02 | -1.26 -1.30", "O3 | 1.40 -1.00 -0.83 | 0.02 -0.02 -0.02 | -0.04 -0.01 | -1.25 -1.25", "O4 | -1.07 -1.38 -0.88 | -0.04 -0.15 -0.01 | -0.81 0.02 | -0.76 -1.26", "O5 | -1.49 0.94 0.86 | -0.07 -0.05 0.01 | 0.00 -0.01 | -1.28 -1.30", "O6 | 0.63 1.24 -1.42 | -0.02 -0.04 -0.05 | 0.01 0.01 | -1.30 -1.32", "O7 | -3.75 -1.07 -0.98 | -0.09 0.02 0.01 | -0.04 0.00 | -1.36 -1.38", "Zr1 | -0.60 -2.75 -2.88 | -0.01 0.07 0.13 | 0.00 0.01 | 2.73 2.74", "Hf1 | -3.01 -2.75 -0.18 | 0.10 0.09 -0.03 | 0.00 0.00 | 2.77 2.77", "O8 | 0.95 -3.73 -4.07 | 0.01 0.00 0.02 | 0.00 0.00 | -1.38 -1.38", "O9 | -4.54 -3.74 -1.48 | 0.01 0.01 -0.03 | 0.00 0.00 | -1.39 -1.39"]}, "curves_in_HSE06": {"columns": "x | Q in u½Å | the cell's energy in eV above its own minimum, of Mn_Hf(+1) | of Mn_Hf(0). Brackets mark a point that the curve leaves out, as one charge's electrons are changing their state there or before it, and a dash one that wasn't obtained.", "points": ["-1.75 | -5.62 | 2.610 | 6.206", "-1.29 | -4.15 | 1.406 | 4.356", "-0.85 | -2.73 | 0.603 | 2.880", "-0.41 | -1.33 | 0.141 | 1.715", "0.00 | 0.00 | 0.000 | 0.883", "0.25 | 0.80 | 0.052 | 0.507", "0.50 | 1.61 | 0.206 | 0.231", "0.75 | 2.41 | 0.459 | 0.059", "1.00 | 3.21 | 0.795 | 0.000", "1.39 | 4.45 | (1.090) | 0.154", "1.76 | 5.64 | – | 0.621", "2.11 | 6.79 | – | 1.425", "2.47 | 7.92 | – | 2.630"]}, "repeats": {"HSE06_in_96_sites_at_one_k_point": {"level_above_valence_band_eV": 0.89, "distance_u½Å": 3.23, "relaxation_energies_eV": [1.09, 1.18], "barriers_eV": {"electron": "over 2.5", "hole": 0.01}, "sum_of_that_cell's_own_two_relaxation_energies_at_those_structures_eV": {"HSE06 in our DFT code": 1.611, "HSE06 in VASP 6.6.1, at 600 eV": 1.609}}}, "host_crystal": {"primitive_cell_Å": ["0.0000 5.0511 0.0000", "-0.0077 0.0000 5.0781", "5.2654 0.0000 -0.0080"], "supercell_matrix": [[-2, 1, -1], [1, -2, -1], [-1, -2, 1]], "nearest_image_Å": 12.5, "means_over_directions_in_r²SCAN": {"optical_permittivity": 4.88, "static_permittivity": 23.6, "mean_longitudinal_optical_phonon_meV": 83}, "masses_of_one_band_and_valley_in_HSE06": {"electron": {"density_of_states": 1.8, "harmonic_mean": 1.8}, "hole": {"density_of_states": 2.5, "harmonic_mean": 1.7}}}, "notes_on_the_results": {"notes_with_values_in_HSE06_unless_they_name_another_method": ["In the search for starts Mn_Hf(+1) had another spin within 0.1 eV, so its spin is undecided.", "Mn_Hf(+1) has opposed moments, and may be a broken-symmetry stand-in for its true spin state."]}, "run_times": ["HSE06 relaxation and search for lower electronic states in our DFT code, 3 runs (144 atoms): 31 to 46 s each on one H200.", "HSE06 in our DFT code: both charges' relaxations, the points of both curves, and the searches for lower electronic states, 2 runs (96 to 144 atoms): 134 to 264 s each on one H200.", "HSE06 relaxation of the perfect supercell, and band edges in the primitive cell, in our DFT code, 2 runs (96 to 144 atoms): 12 to 24 s each on one H200.", "HSE06 electron–phonon couplings with the band edges in our DFT code (144 atoms): 176 s on one H200.", "DD-r²SCAN in our DFT code: both charges' relaxations, the points of both curves, and the searches for lower electronic states (144 atoms): 318 s on one H200.", "DD-r²SCAN relaxation of the perfect supercell, and band edges in the primitive cell, in our DFT code (144 atoms): 24 s on one H200.", "HISS in our DFT code: both charges' relaxations, the points of both curves, and the searches for lower electronic states (144 atoms): 414 s on one H200.", "HISS relaxation of the perfect supercell, and band edges in the primitive cell, in our DFT code (144 atoms): 34 s on one H200.", "r²SCAN in our DFT code: both charges' relaxations, the points of both curves, and the searches for lower electronic states (144 atoms): 807 s on 32 vCPUs (AMD EPYC).", "r²SCAN relaxation of the perfect supercell, and band edges in the primitive cell, in our DFT code (144 atoms): 17 s on 32 vCPUs (AMD EPYC)."]}